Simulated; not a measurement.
{"formula": "Mg4RhPdSi2", "space_group": "P-6m2", "property": "optical response and colour of a metal", "method": {"name": "r²SCAN", "program": "dft", "known_error": "In our tests on 21 metals, its reflectance near 633 nm missed the measured one by 4 percentage points in the median, but by 19 to 28 in copper, TiN and AuAl₂, and in an earlier test by 38 in VN."}, "notes": ["The spectrum is that of independent particles, without local fields or spin–orbit coupling. The free electrons' damping isn't calculated, but taken as 0.1 eV. The transitions between bands are smeared by 0.1 eV, and their lifetimes, which would smooth peaks and dips, are left out.", "A reflectance is a flat surface's at normal incidence, and the colour is that of its mirror reflection in daylight. They and ε are means over polarisations. The film is free-standing and has that mean ε, and the sunlight is AM1.5G. The sphere is far smaller than the wavelength, and a value for a range is a mean over photon energy. The dip is the lowest clear local minimum from 390 to 750 nm, and its place is only rough.", "The lowest plasmon is taken as the first energy at which ε₁ rises through zero with an ε₂ under 2, or under 5 if that zero is sharp. The strongest peak of energy loss can lie far higher. Over 8 eV ε₁ often grazes zero, so the plasmon can be many eV wide, and another zero could have counted. Its energy hasn't been tested against measurement."], "values": {"unscreened_plasma_energy_of_free_electrons_eV": 4.99, "least_unscreened_plasma_energy_over_polarisations_eV": 0.89, "polarisation_of_plasmon_and_onset": "across c", "lowest_plasmon_eV": 15.77, "interband_onset_eV": null, "reflectance_percent": {"450 nm": 49, "550 nm": 49, "633 nm": 53, "650 nm": 52}, "permittivity_at_633_nm": {"ε1": 2.4, "ε2": 19}, "dip_in_reflectance": {"wavelength_nm": 740, "reflectance_percent": 47}, "interband_ε2": {"0.5 eV": 13, "0.75 eV": 21, "1 eV": 13, "1.25 eV": 13, "1.5 eV": 12, "2 eV": 18, "3 eV": 12, "5 eV": 7.0}, "colour_CIELAB": {"L*": 76, "a*": 2, "b*": 2, "C*": 3}, "sunlight_absorbed_by_an_opaque_piece_percent": 45, "daylight_through_a_10_nm_film_percent": 33, "width_of_hyperbolic_range_eV": 0.77, "absorption_of_a_small_sphere_in_water_um2_per_um3": {"400 to 700 nm": 17, "700 to 1350 nm": 5.8}, "mean_interband_ε2_from_800_to_2500_nm": 15}, "structure": {"cell": {"a": 4.229, "c": 8.705}, "sites": [["Mg", "2g", 0, 0, 0.3335], ["Mg", "2h", "1/3", "2/3", 0.1606], ["Rh", "1a", 0, 0, 0], ["Pd", "1d", "1/3", "2/3", 0.5], ["Si", "1e", "2/3", "1/3", 0], ["Si", "1f", "2/3", "1/3", 0.5]], "relaxed_in": "r²SCAN", "starting_structure": "a calculated one from the Open Quantum Materials Database"}, "ground_state": {"method": "r²SCAN", "program": "dft", "energy_above_hull_meV_per_atom": 9, "magnetic_order": "none"}, "notes_on_the_results": {"notes": ["The free electrons' plasma energy is 4.99 eV (6.1 across c and 0.9 along c). The plasmon is given for light polarised across c, where the crystal conducts best. That polarisation's ε₁ first rises through zero at 1.71 eV, but with an ε₂ of 16 that is too damped to count as a plasmon. The lowest zero that is sharp, or has little loss, is the plasmon at 15.77 eV.", "Up to 8 eV, the mean ε₂ of the transitions between bands has local peaks of 22 at 0.7 eV, 18 at 2.0 eV and 13 at 2.8 eV. For light polarised across c, the ε₂ of the transitions between bands is already over 1 at 0.3 eV, the lowest energy that is looked at, so no onset is given. A clear window, in which it stays under 1 just above the plasmon, is looked for only where the plasmon lies under 5 eV.", "At 633 nm, by axis, ε is −2.8 + 19i across c and 13 + 17i along c. Depending on the polarisation, it reflects 56% across c and 46% along c, a contrast of 10 points.", "The absorption of a small sphere of it in water has no strong, clear peak between 0.5 and 5 eV, but rises to 69 μm² per μm³ by 5 eV. The sphere's plasmon needs ε₁ near −3.5 and a small ε₂.", "From 0.3 eV, the lowest energy that is looked at, to 1.07 eV the crystal is hyperbolic: ε₁ is negative for one polarisation and positive for another, and in both larger in size than ε₂. The loss matters least at 0.38 eV, where ε is −207 + 77i across c and 13 + 2.0i along c. Its upper end is set by the negative ε₁, and just beyond it ε is −20 + 20i across c."]}, "run_times": {"this_property": ["r²SCAN single point with independent-particle optics (8 atoms, 500 k-points, 94 bands, k·p interpolation between the k-points): 54 s on 4 vCPUs (AMD EPYC)."]}}